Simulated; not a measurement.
{"formula": "NiTiO3", "space_group": "R-3", "property": "the electronic and static permittivities, Born charges and optical vibrations at Γ", "method": {"name": "the dielectric response, starting from the crystal as relaxed in r²SCAN+D4", "program": "our DFT code", "run_in": "PBEsol+U", "as_run": ["Perturbation theory here doesn't take r²SCAN+D4 with spin, so the crystal was relaxed again in PBEsol+U, with a U of 6.2 eV on Ni. Its cell is then 1.2% larger, and its gap on the k-mesh is 3.05 eV."], "in_general": "Perturbation theory gives the electronic permittivity and Born charges, without dispersion corrections. Where it can't take the ground state's functional, the crystal is relaxed in another. Harmonic vibrations give the ions' part. Against measurements, r²SCAN's electronic permittivity was typically 5% off (HSE06's 2%), at worst 31% high or 66% low, and the top frequency 3%. Across 120 crystals, r²SCAN's static permittivity was typically 4% off below 20, and 21% above. Our DFT code gives the electrons' response and force constants. A repeat uses VASP. Our own scripts take slopes where VASP gives only forces or Berry phases, impose symmetry and sum rules, find the modes, and apply Gonze and Lee's formulas.", "caveats": ["In our tests on other crystals, without a U, PBEsol's electronic permittivity was typically 10% above measurement, and more at narrow gaps."]}, "notes": ["Our DFT code calculated the response to a field and the vibrations at Γ by perturbation theory in PBEsol+U, for the relaxed crystal, in its magnetic order."], "values": {"electronic_permittivity": 5.96, "static_permittivity": 20.1, "refractive_index": 2.441, "birefringence": 0.193, "lowest_optical_vibration_at_Γ_in_cm⁻¹": 191, "highest_vibration_at_Γ_without_the_longitudinal_shift_in_cm⁻¹": 701, "highest_vibration_at_Γ_with_the_longitudinal_shift_in_cm⁻¹": 760}, "structure": {"cell": {"a": 5.015, "c": 13.683}, "sites": [["Ni", "6c", 0, 0, 0.1505], ["Ti", "6c", 0, 0, 0.3566], ["O", "18f", 0.0139, 0.6996, 0.2528]], "relaxed_in": "r²SCAN+D4", "starting_structure": "a measured one from the Crystallography Open Database"}, "notes_on_the_results": {"notes": ["Perturbation theory here doesn't take r²SCAN+D4 with spin, so the crystal was relaxed again in PBEsol+U, with a U of 6.2 eV on Ni. Its cell is then 1.2% larger, and its gap on the k-mesh is 3.05 eV. In our tests on other crystals, without a U, PBEsol's electronic permittivity was typically 10% above measurement, and more at narrow gaps.", "Electronic permittivity ε∞, with the ions held: 6.27 in the plane of a and b and 5.34 along c, with a mean of 5.96. Well below the gap and above the vibrations, the mean gives a refractive index of 2.441, and the birefringence is 0.193, with the lower index for a field along c.", "Born charges in e, as means over directions: Ni +2.40, Ti +5.10 (principal values +3.65, +5.82 and +5.82), O −2.50 (principal values −3.81, −2.38 and −1.31).", "Static permittivity, with the ions free and the cell held: 23.0 in the plane of a and b and 14.3 along c, with a mean of 20.1. Of the 14.1 that the ions add to the mean, 6.69 comes from the vibration at 296 cm⁻¹ (kinetic energy 80% O and 14% Ni), 2.27 from that at 535 cm⁻¹ (86% O and 14% Ti) and 1.86 from that at 279 cm⁻¹ (53% Ni and 44% O). The lowest vibration that adds 0.1 or more is at 232 cm⁻¹ (46% Ni and 45% Ti), and adds 0.55. The polar vibrations' mean frequency, weighted by what each adds and taken over inverse squares, is 326 cm⁻¹.", "Optical vibrations at Γ, without the longitudinal shift, run from 191 to 701 cm⁻¹, and number 27. The lowest one's kinetic energy is 79% Ni and 19% Ti, and the highest one's 98% O. With the field that a long polar wave brings, the highest frequency in any direction is 760 cm⁻¹, and that vibration's kinetic energy is 70% O and 28% Ti."]}, "run_times": {"this_calculation": ["Our DFT code, PBEsol+U single point (20 atoms, 49 k-points, spin-polarised): 31 s on 4 vCPUs (Intel Xeon).", "Our DFT code, PBEsol+U single point (20 atoms, 242 k-points, spin-polarised): 34 s on 16 vCPUs (Intel Xeon).", "Our DFT code, PBEsol+U relaxation (20 atoms, 49 k-points, spin-polarised, 6 steps): 17 s on 16 vCPUs (Intel Xeon).", "Our DFT code, PBEsol+U single point with band energies, 3 runs (20 atoms, 242 k-points, spin-polarised): from 14 s (bands at 31 k-points) to 46 s (bands at 48 k-points) on 16 vCPUs (Intel Xeon), summing to 78 s.", "Our DFT code, PBEsol+U DFPT Γ-point phonons, permittivity and Born charges with their ground state (20 atoms, 49 k-points, 128-point k-mesh for the field's response in a reduced basis, spin-polarised): 9.5 min on 16 vCPUs (Intel Xeon).", "Together these used 3.1 vCPU-hours."]}}